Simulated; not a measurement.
{"formula": "Sc6Bi2Sb3Te", "space_group": "C2/m", "property": "relaxed structure and formation energy", "method": {"name": "r²SCAN+rVV10", "program": "dft"}, "notes": ["A learned potential took the relaxation's first steps, and DFT finished it. No distortion of lower symmetry was looked for, except any that an order of spins or orbitals brings, so the crystal may be unstable against one.", "The values with spin–orbit coupling rest on a further run, with no atom moved. All the others leave it out.", "The hull is built from a list of measured and predicted phases of these elements, in the same method. Most of those were relaxed by a learned potential and then loosely by DFT, which in a few left the potential's cell as it was.", "In our tests the cohesive energies of 22 transition metals missed by 0.4 eV per atom on average, and a compound carries its elements' errors in proportion.", "Without spin–orbit coupling, which lowers free atoms of Tl, Pb, Bi and Po, the cohesive energy is too high.", "The states at the Fermi level are averaged over about 0.1 eV.", "A label such as Sc1 counts that element's sites, in the structure's order.", "The formation energy is relative to hcp Sc (ferromagnetic in r²SCAN+rVV10, unlike the real metal; the moments lower that metal by about 40 meV per Sc atom), rhombohedral Bi, rhombohedral Sb and trigonal Te.", "Our list of phases has no other structure of this formula, so none was compared."], "values": {"formation_energy_eV_per_atom": -1.09, "energy_above_hull_meV_per_atom": 7, "cohesive_energy_eV_per_atom": 4.53, "band_gap_eV": 0.0, "states_at_fermi_level_per_eV_per_atom": 0.24, "unenhanced_sommerfeld_coefficient_mJ_per_K2_per_mol_of_atoms": 0.57, "density_g_per_cm3": 6.36, "volume_Å3_per_atom": 25.68, "magnetic_order": "none", "formation_energy_with_spin_orbit_eV_per_atom": -1.083, "band_gap_with_spin_orbit_eV": 0.0, "states_at_fermi_level_with_spin_orbit_per_eV_per_atom": 0.25, "dimensions_of_bonding": 3, "is_polar": false, "nearest_neighbours_Å": {"Sc–Sb": 2.91, "Sc–Bi": 2.97, "Sc–Te": 2.99}, "neighbours": {"Sc1": "3 Sb (1 at 2.92 and 2 at 2.93 Å) and 3 Bi at 2.98 Å", "Sc2": "3 Sb at 2.92 Å, 2 Bi at 2.97 Å and 1 Te at 2.99 Å", "Sc3": "3 Sb at 2.91 Å, 1 Bi at 2.97 Å and 2 Te at 2.99 Å", "Bi": "6 Sc (3 at 2.97 and 3 at 2.98 Å) [octahedron]", "Sb1 and Sb2": "6 Sc at 2.91 to 2.93 Å [octahedron]", "Te": "6 Sc at 2.99 Å [TeSc₆ octahedron]"}, "lowest_mixture_of_other_formulas": [{"formula": "Sc3Sb2Te", "space_group": "P6_3/mmc", "share_of_atoms": 0.5, "formation_energy_eV_per_atom": -1.24, "structure_is_by_analogy": true}, {"formula": "Sc2BiSb", "space_group": "P6_3/mmc", "share_of_atoms": 0.333, "formation_energy_eV_per_atom": -1.001, "structure_is_by_analogy": true}, {"formula": "ScBi", "space_group": "P6_3/mmc", "share_of_atoms": 0.167, "formation_energy_eV_per_atom": -0.864, "structure_is_from": "our own calculations"}], "energy_above_that_mixture_meV_per_atom": 7}, "structure": {"cell": {"a": 18.188, "b": 4.172, "c": 8.345, "beta": 103.26}, "sites": [["Sc", "4i", 0.1652, 0, 0.0871], ["Sc", "4i", 0.1689, 0, 0.5799], ["Sc", "4i", 0.4984, 0, 0.7566], ["Bi", "4i", 0.3337, 0, 0.1675], ["Sb", "2a", 0, 0, 0], ["Sb", "4i", 0.3339, 0, 0.6663], ["Te", "2c", 0, 0, 0.5]], "relaxed_in": "r²SCAN+rVV10", "before_relaxation": {"source": "a calculated one from the Alexandria database", "space_group": "C2/m", "cell": {"a": 18.274, "b": 4.197, "c": 8.403, "beta": 103.25}, "sites": [["Sc", "4i", 0.1647, 0, 0.0874], ["Sc", "4i", 0.1682, 0, 0.5783], ["Sc", "4i", 0.498, 0, 0.7559], ["Bi", "4i", 0.3336, 0, 0.1676], ["Sb", "2a", 0, 0, 0], ["Sb", "4i", 0.3335, 0, 0.6666], ["Te", "2c", 0, 0, 0.5]]}}, "notes_on_the_results": {"notes": ["No lower state came from starting with parallel spins."], "on_the_method": {"known_error": "On compounds with a large volume per atom in our tests, it missed measured formation enthalpies by 0.06 eV per atom and volumes by 1.7% on average. Its competing phases and elements may have used any of our builds. Put on one zero, their energies agreed within 0.13 meV per atom in nine of ten, but about one magnetic run in fifty ended in another state."}}, "run_times": {"relaxation_and_ground_state": ["The learned potential PET-MAD, first guess at the structure, which DFT may not use (12 atoms): 10 s on 4 vCPUs (AMD EPYC).", "r²SCAN+rVV10 single point (12 atoms, 36 k-points, spin-polarised): 20 s on 4 vCPUs (AMD EPYC).", "r²SCAN+rVV10 single point, 4 runs (12 atoms): from 7 s (120 k-points, light settings) to 12 s (288 k-points) on 16 vCPUs (AMD EPYC), summing to 42 s.", "r²SCAN+rVV10 relaxation (12 atoms, 135 k-points, 5 steps): 16 s on 16 vCPUs (AMD EPYC).", "r²SCAN+rVV10 single point with band energies (12 atoms, 160 k-points, bands at 225 k-points): 20 s on 16 vCPUs (AMD EPYC).", "r²SCAN+rVV10 single point with density of states (12 atoms, 80 k-points, 640-point k-mesh for the density of states): 20 s on 16 vCPUs (AMD EPYC).", "r²SCAN+rVV10+SOC single point with density of states (12 atoms, 80 k-points, 640-point k-mesh for the density of states): 71 s on 16 vCPUs (AMD EPYC).", "Together these used 47 vCPU-minutes."]}}